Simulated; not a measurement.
{"formula": "Li4Fe5Sb3O16", "space_group": "Cm", "property": "orbital make-up of the electronic states", "method": {"name": "r²SCAN+U (U = 2.5 eV on Fe), with Löwdin's projections of the states", "program": "our DFT code", "known_error": "In our tests on eleven compounds of Cr to Ni, VASP's U, which acts on other orbitals than our DFT code's, gave the d states 1 to 9 points more of the valence edge, in one made the lowest empty state another band's, and moved the d states' centre up by up to 0.4 eV and the anion's p down by up to 0.6 in the five where those were compared, while another choice of orbitals often changes a share by 10 to 60% of itself."}, "notes": ["Our DFT code projects the states on free atoms' orbitals, made orthogonal by Löwdin's method, and our own script averages over energy, so counts and shares are approximate.", "A shell's centre is the mean energy of the middle 80% of its filled states, over all its element's atoms, and its marks are the means around their 10% and 90% points. Its count includes its share of the bonds, so a formally empty shell has one too.", "What a shell has below the lowest energy that is counted, as in the 2s bands of N, O and F, is left out, so its count can be short.", "Energies are from the valence-band top, and states are counted down to −12 eV, or −17 for Sb 5s. A shell may have gaps between its marks, so its centre is a mean and needn't be a level. Weight in a distant band can pull a mark far out, and the centre too.", "The U lowers the filled states of the shell that it acts on and raises the empty ones, so these figures depend on its size.", "The shares of the highest filled and the lowest empty state are means over any states that are degenerate with them. Those within 0.3 eV can differ, since a flatter band nearby can outweigh that state.", "The rest of the states lies in shells that aren't named, such as most elements' outer s, or in no orbital, as between the atoms. Most metals' empty p shells aren't projected on, so their neighbours' counts and shares take in part of that weight.", "These states are calculated without spin–orbit coupling, which would split Sb 5p.", "The remaining notes are on the crystal's structure and ground state.", "In our tests on oxides, the gap in r²SCAN with a U missed measured ones by 0.5 eV on average, and was about as often too wide as too narrow.", "r²SCAN+U can choose the wrong magnetic order, or give one to a crystal that really has none."], "caution": "The crystal's structure or ground state is in some doubt; see the notes after the results.", "structure": {"cell": {"a": 10.542, "b": 6.045, "c": 9.683, "beta": 90.21}, "sites": [["Li", "2a", 0, 0, 0], ["Li", "2a", 0.0048, 0, 0.5102], ["Li", "2a", 0.331, 0, 0.6199], ["Li", "2a", 0.6659, 0, 0.1048], ["Fe", "2a", 0.1561, 0, 0.2855], ["Fe", "2a", 0.3139, 0, -0.0004], ["Fe", "2a", 0.6442, 0, 0.5154], ["Fe", "4b", 0.077, 0.2566, 0.7879], ["Sb", "2a", 0.8216, 0, 0.7892], ["Sb", "4b", 0.405, 0.2467, 0.2845], ["O", "2a", 0.156, 0, 0.9056], ["O", "2a", 0.3316, 0, 0.3998], ["O", "2a", 0.4764, 0, 0.164], ["O", "2a", 0.5125, 0, 0.6718], ["O", "2a", 0.6624, 0, 0.9025], ["O", "2a", 0.8295, 0, 0.3964], ["O", "2a", 0.9798, 0, 0.1796], ["O", "2a", 0.9889, 0, 0.694], ["O", "4b", 0.059, 0.2419, 0.3962], ["O", "4b", 0.2382, 0.2742, 0.6723], ["O", "4b", 0.2585, 0.2268, 0.1605], ["O", "4b", 0.4077, 0.2613, 0.905]], "relaxed_in": "r²SCAN+U (U = 2.5 eV on Fe)", "starting_structure": "a calculated one from the Materials Project"}, "values": {"filled_shells": {"Fe 3d": {"electrons_per_atom": 5.9, "centre_eV": -5.58, "lower_mark_eV": -8.2, "upper_mark_eV": -1.3}, "Sb 5s": {"electrons_per_atom": 0.7, "centre_eV": -9.76, "lower_mark_eV": -10.6, "upper_mark_eV": -7.8}, "Sb 5p": {"electrons_per_atom": 1.1, "centre_eV": -6.54, "lower_mark_eV": -7.9, "upper_mark_eV": -4.7}, "O 2p": {"electrons_per_atom": 5.1, "centre_eV": -4.29, "lower_mark_eV": -7.3, "upper_mark_eV": -2.3}}, "shares_within_0.3_eV_of_the_valence_band_top_percent": {"Fe 3d": 89, "O 2p": 7, "Sb 5s": 1, "the rest": 2}, "shares_within_0.3_eV_of_the_conduction_band_bottom_percent": {"Fe 3d": 84, "Sb 5s": 6, "O 2p": 6, "the rest": 4}, "shares_of_the_highest_filled_state_percent": {"Fe 3d": 90, "O 2p": 8, "Sb 5s": 1, "the rest": 1}, "shares_of_the_lowest_empty_state_percent": {"Fe 3d": 74, "Sb 5s": 10, "O 2p": 6, "the rest": 10}, "other_spins_edge_below_the_valence_band_top_eV": 0.12, "other_spins_edge_above_the_conduction_band_bottom_eV": 0.3, "top_and_bottom_have_opposite_spins": true}, "ground_state": {"method": "r²SCAN+U", "program": "our DFT code", "energy_above_hull_meV_per_atom": 62, "magnetic_order": "ferrimagnetic", "kind_of_order_is_decided_in_this_method": false}, "notes_on_the_results": {"notes": ["The remaining notes are on the crystal's structure and ground state.", "The magnetic order is undecided, since the lowest states are too close to rank with confidence.", "The electrons with a U may settle in several states, and this is the lowest that a search found in this cell."]}, "run_times": {"this_property": ["Our DFT code, r²SCAN+U single point with density of states (28 atoms, 108 k-points, 726-point k-mesh for the density of states, spin-polarised): 5.5 min on 16 vCPUs (Intel Xeon)."]}}